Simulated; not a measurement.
{"material": "amorphous SiO₂/largely crystalline HfO₂ with an oxide layer of 50% Dy and 50% Sm", "family": "dipole layers between amorphous silica and largely crystalline hafnia", "design": {"dopant": "Dy", "codopant": "Sm", "share": 50}, "added_cations_1e14_per_cm2": {"Dy": 3.63, "Sm": 3.63}, "method": "Learned potentials made this structure. NEP89 quenched the two films, and PET-MAD relaxed them, and then, with every mass set to 25 u, melted the middle of the stack at 5000 K, held it at 3200 K for 4.5 ps, cooled it to 1400 K in 9 ps and then to 100 K, and relaxed it. r²SCAN in our DFT code at 500 eV (PAW, Γ point, dipole correction) then relaxed it for up to 12 steps, towards 0.12 eV/Å. Atoms tagged 0 stayed where the potentials put them, and those tagged 2 moved as one body. The undoped stacks' and crystalline oxides' values were calculated beforehand in our DFT code, with the same PAW files. A threshold shift is the vacuum step of a blank, which is the same stack with a layer of HfO₂, less this stack's. The learned potential is poor for open 4f shells, so it melted Y in place of Dy, and only the DFT relaxation tells the two apart. There Dy is trivalent, with its 4f electrons held in the core, so their levels are left out of the gap. The learned potential is poor for open 4f shells, so it melted Y in place of Sm, and only the DFT relaxation tells the two apart. There Sm is trivalent, with its 4f electrons held in the core, so their levels are left out of the gap.", "check_against_measurements": "This method missed its check: for six elements, differences between mean shifts were 0.32 V off, where 0.25 was allowed and predicting no change gives 0.44. That supports a large change's direction, and not its size. The other quantities are unchecked. Measured with Dy alone, in other stacks: about −0.25 V from a 1 nm cap, of which an unknown share reached the interface (Van Elshocht et al., Journal of Vacuum Science and Technology B 27, 209, 2009). No measured shift was compared for Sm.", "limits": "There is no silicon channel, gate metal or fixed charge, and the layer was put at the interface by hand. The potentials have no explicit long-range electrostatics. PET-MAD's energies favour large dipoles more than r²SCAN's do, so it probably exaggerates differences between layers. The slab's free faces can set its gap. The melt's height is fixed by an assumed volume for each oxide, which the added thickness mostly repeats.", "note": "This is one small glass. Its step scatters from glass to glass by 0.6 to 1.2 V, depending on the layer, so only the mean of many is a prediction. A state's shares are as our DFT code divides it among the atoms, and another division would give other shares.", "caution": "Some of these results are doubtful; see the notes after them.", "zero_of_the_shifts": "The blank only adds HfO₂ to HfO₂, which should shift nothing, yet its vacuum step lies 0.26 ± 0.05 V from that of the stack with no layer, for an unknown cause. So the zero of these shifts is unsure by about that much, and those from the blank were mostly more negative than the measured ones.", "threshold_shift_of_all_cells_V": {"mean": -0.524, "standard_error": 0.077, "cells": 128, "mean_from_the_stack_with_no_layer": -0.259}, "r2SCAN": {"vacuum_step_hafnia_less_silica_eV": -0.366, "slab_gap_eV": 4.262, "highest_filled_state_shares": {"Si": 0.0, "O": 0.95, "Hf": 0.05, "Dy": 0.0, "Sm": 0.0}, "lowest_empty_state_shares": {"Si": 0.07, "O": 0.56, "Hf": 0.29, "Dy": 0.04, "Sm": 0.04}, "threshold_shift_V": -1.428, "largest_force_left_eV_per_angstrom": 0.102, "dopants": {"Dy": {"effective_coordination_number": 5.25, "oxygen_bond_angstrom": 2.283, "share_of_its_oxygens_on_Si": 0.29, "share_of_its_oxygens_on_Hf": 0.86}, "Sm": {"effective_coordination_number": 5.8, "oxygen_bond_angstrom": 2.364, "share_of_its_oxygens_on_Si": 0.3, "share_of_its_oxygens_on_Hf": 0.8}}, "Si_O_Si_bridges": 40, "oxygens_on_one_Si": 16, "O_O_bonds": 0}, "structure_from_the_learned_potentials": {"cell_angstrom": [10.5, 10.5, 29.0], "elements": "Si O O Si O O Si O O O O O O O O O O O Si Si O Si O O O O Si Si O O Si O O Si Si O Si O Si Si O O O O Si Si O O O O O O O Si Si O O O Si Si Si O O Si O O O Si O O O Si O O O O Hf O O O O Hf O O O O Hf O O O O O O Hf O Hf O O Hf O O O O Hf Hf Hf Hf Hf O Hf Hf Hf Hf O Hf Hf Hf O Hf O O O O Hf O Hf O O O O O O O O O O Hf O O Hf O Hf O O O O O Dy O Dy O O O O Sm O Sm O O O Sm Dy Sm Dy", "tags": "00100110100011011001000010011011101100100111100001101101110010010111010111121121111211222212122221221222112121112122112211122111221212221122211211111111111111111111", "positions_angstrom": [[9.808, 4.388, 6.042], [6.827, 3.411, 7.835], [10.036, 7.494, 11.929], [0.954, 9.727, 6.489], [6.502, 7.398, 5.493], [6.326, 4.22, 10.323], [2.976, 4.519, 9.352], [2.878, 5.903, 8.397], [8.546, 7.629, 9.838], [0.759, 0.532, 5.503], [5.803, 4.938, 6.045], [9.678, 7.114, 7.497], [9.285, 3.788, 16.068], [3.239, 8.514, 9.122], [9.866, 4.404, 7.656], [4.855, 6.842, 10.008], [1.372, 0.274, 17.659], [4.779, 7.23, 7.33], [6.358, 0.833, 6.477], [7.392, 0.962, 10.429], [8.28, 4.0, 5.647], [10.03, 7.358, 5.934], [0.396, 3.266, 5.549], [7.738, 0.859, 7.376], [4.202, 5.222, 14.768], [0.888, 8.255, 5.808], [6.811, 3.658, 6.239], [9.233, 6.546, 10.938], [1.238, 8.867, 15.77], [4.859, 0.7, 7.193], [10.471, 4.302, 9.137], [5.358, 5.598, 12.274], [6.854, 10.154, 11.173], [3.263, 0.778, 7.627], [5.836, 3.292, 9.115], [3.335, 7.138, 12.379], [3.914, 7.117, 8.673], [10.159, 9.804, 7.511], [5.577, 9.712, 12.113], [6.037, 6.415, 6.688], [4.265, 3.652, 8.654], [7.221, 3.366, 17.61], [6.222, 1.761, 9.675], [1.519, 3.841, 9.056], [4.769, 6.994, 11.629], [0.844, 1.93, 6.354], [7.196, 6.24, 7.847], [6.655, 10.052, 5.496], [10.175, 5.834, 5.367], [5.577, 10.396, 13.548], [8.221, 1.751, 11.583], [2.39, 1.992, 6.917], [10.224, 5.646, 10.011], [3.025, 9.758, 10.159], [7.415, 8.677, 5.89], [1.688, 9.462, 11.014], [4.233, 9.924, 11.238], [3.107, 0.643, 9.251], [9.21, 0.554, 8.023], [8.287, 7.394, 8.265], [9.414, 9.258, 18.962], [6.299, 2.237, 5.632], [8.869, 8.301, 5.246], [6.705, 4.75, 11.811], [10.222, 1.77, 7.553], [10.005, 3.136, 12.78], [5.793, 8.104, 12.219], [7.986, 4.53, 16.778], [7.6, 8.695, 7.532], [8.753, 0.363, 9.584], [2.43, 9.941, 7.157], [9.704, 2.435, 11.363], [6.327, 7.12, 18.128], [7.832, 0.898, 15.097], [8.098, 8.406, 19.454], [6.296, 9.012, 23.743], [5.13, 3.117, 17.566], [1.165, 5.817, 17.68], [2.798, 9.015, 23.745], [9.829, 5.608, 20.104], [9.83, 0.052, 19.951], [1.176, 6.614, 19.604], [4.89, 2.199, 15.775], [4.542, 6.61, 21.74], [2.687, 5.362, 20.12], [1.797, 5.975, 14.296], [4.541, 2.612, 23.317], [9.794, 6.574, 23.702], [1.044, 9.334, 21.932], [2.794, 3.76, 23.754], [4.417, 4.996, 17.492], [6.292, 1.319, 23.688], [5.675, 2.558, 19.492], [2.795, 10.449, 22.211], [1.036, 1.364, 21.732], [6.296, 10.45, 22.215], [4.54, 1.359, 21.731], [6.383, 5.398, 20.117], [9.796, 10.454, 22.218], [9.796, 9.017, 23.749], [8.781, 5.459, 17.836], [4.545, 9.332, 21.926], [8.045, 1.363, 21.735], [4.546, 7.866, 23.321], [1.216, 1.598, 13.236], [1.059, 1.084, 19.431], [1.042, 2.612, 23.322], [2.674, 8.996, 17.275], [6.289, 3.761, 23.744], [0.221, 4.092, 17.487], [6.538, 9.223, 18.156], [7.99, 6.355, 19.555], [8.047, 7.866, 23.322], [0.116, 8.251, 18.884], [6.292, 5.2, 22.221], [2.793, 5.201, 22.227], [4.582, 0.785, 19.51], [7.105, 5.188, 15.649], [1.045, 7.868, 23.327], [9.792, 1.321, 23.692], [2.419, 3.163, 13.416], [3.534, 1.955, 18.16], [6.472, 0.026, 20.061], [9.794, 5.204, 22.228], [8.048, 6.612, 21.74], [3.112, 5.017, 13.051], [6.363, 8.917, 16.142], [4.608, 9.371, 18.63], [8.045, 4.086, 21.934], [8.048, 9.335, 21.929], [0.023, 2.714, 18.89], [2.795, 6.573, 23.698], [2.674, 7.78, 18.978], [2.79, 1.319, 23.682], [1.044, 4.087, 21.94], [6.298, 6.57, 23.692], [5.863, 0.349, 15.508], [6.251, 0.763, 17.632], [4.54, 4.083, 21.929], [8.042, 2.614, 23.322], [9.792, 3.763, 23.754], [2.668, 5.544, 16.052], [1.845, 3.65, 16.477], [1.04, 6.615, 21.744], [0.4, 1.598, 15.074], [2.727, 0.234, 20.131], [3.861, 10.201, 16.203], [7.639, 1.77, 19.341], [0.343, 1.279, 11.342], [2.678, 1.528, 15.968], [6.94, 3.687, 12.946], [3.529, 7.353, 16.414], [8.783, 9.981, 17.653], [9.6, 3.206, 9.969], [1.84, 8.651, 13.644], [2.507, 0.268, 13.831], [5.631, 6.731, 15.988], [10.437, 9.884, 13.41], [8.015, 5.711, 11.605], [3.106, 4.705, 10.942], [4.457, 6.436, 19.384], [9.917, 10.276, 15.598], [10.066, 9.578, 11.303], [8.361, 2.811, 14.214]]}, "structure_after_r2SCAN": {"cell_angstrom": [10.5, 10.5, 29.0], "elements": "Si O O Si O O Si O O O O O O O O O O O Si Si O Si O O O O Si Si O O Si O O Si Si O Si O Si Si O O O O Si Si O O O O O O O Si Si O O O Si Si Si O O Si O O O Si O O O Si O O O O Hf O O O O Hf O O O O Hf O O O O O O Hf O Hf O O Hf O O O O Hf Hf Hf Hf Hf O Hf Hf Hf Hf O Hf Hf Hf O Hf O O O O Hf O Hf O O O O O O O O O O Hf O O Hf O Hf O O O O O Dy O Dy O O O O Sm O Sm O O O Sm Dy Sm Dy", "tags": "00100110100011011001000010011011101100100111100001101101110010010111010111121121111211222212122221221222112121112122112211122111221212221122211211111111111111111111", "positions_angstrom": [[9.808, 4.388, 6.042], [6.827, 3.411, 7.835], [10.173, 7.444, 11.929], [0.954, 9.727, 6.489], [6.502, 7.398, 5.493], [6.381, 4.421, 10.152], [2.974, 4.5, 9.305], [2.878, 5.903, 8.397], [8.611, 7.592, 9.843], [0.759, 0.532, 5.503], [5.803, 4.938, 6.045], [9.678, 7.114, 7.497], [9.557, 3.603, 15.837], [3.206, 8.501, 9.053], [9.866, 4.404, 7.656], [4.9, 6.888, 9.971], [1.538, 0.2, 17.33], [4.779, 7.23, 7.33], [6.358, 0.833, 6.477], [7.4, 0.984, 10.44], [8.28, 4.0, 5.647], [10.03, 7.358, 5.934], [0.396, 3.266, 5.549], [7.738, 0.859, 7.376], [4.37, 5.068, 14.549], [0.888, 8.255, 5.808], [6.811, 3.658, 6.239], [9.348, 6.511, 10.933], [1.315, 8.726, 15.536], [4.859, 0.7, 7.193], [10.487, 4.271, 9.122], [5.512, 5.638, 12.216], [6.829, 10.112, 11.018], [3.263, 0.778, 7.627], [5.841, 3.351, 9.108], [3.381, 7.023, 12.273], [3.914, 7.117, 8.673], [10.159, 9.804, 7.511], [5.568, 9.731, 12.011], [6.037, 6.415, 6.688], [4.265, 3.652, 8.654], [7.45, 3.293, 17.339], [6.249, 1.873, 9.769], [1.527, 3.798, 9.016], [4.831, 6.986, 11.593], [0.844, 1.93, 6.354], [7.196, 6.24, 7.847], [6.655, 10.052, 5.496], [10.175, 5.834, 5.367], [5.641, 10.562, 13.344], [8.365, 1.596, 11.602], [2.39, 1.992, 6.917], [10.328, 5.627, 9.993], [2.997, 9.727, 10.098], [7.415, 8.677, 5.89], [1.654, 9.4, 10.912], [4.227, 9.845, 11.137], [3.097, 0.642, 9.239], [9.21, 0.554, 8.023], [8.287, 7.394, 8.265], [9.675, 9.212, 18.679], [6.299, 2.237, 5.632], [8.869, 8.301, 5.246], [6.788, 4.761, 11.678], [10.222, 1.77, 7.553], [10.126, 3.09, 12.692], [5.789, 8.133, 12.247], [8.248, 4.393, 16.465], [7.6, 8.695, 7.532], [8.719, 0.389, 9.545], [2.43, 9.941, 7.157], [9.804, 2.384, 11.299], [6.754, 7.019, 17.67], [8.003, 0.926, 14.916], [8.364, 8.342, 19.154], [6.635, 8.916, 23.37], [5.346, 3.097, 17.384], [1.392, 5.791, 17.378], [3.137, 8.919, 23.372], [10.151, 5.454, 19.692], [10.23, -0.059, 19.642], [1.447, 6.58, 19.275], [5.115, 2.215, 15.579], [4.882, 6.514, 21.367], [2.999, 5.362, 19.732], [1.914, 5.778, 14.173], [4.88, 2.516, 22.944], [10.133, 6.478, 23.328], [1.384, 9.238, 21.558], [3.133, 3.664, 23.381], [4.659, 4.973, 17.21], [6.631, 1.223, 23.314], [5.978, 2.436, 19.213], [3.134, 10.353, 21.838], [1.376, 1.268, 21.359], [6.636, 10.354, 21.842], [4.879, 1.263, 21.358], [6.715, 5.352, 19.736], [10.135, 10.358, 21.844], [10.135, 8.921, 23.376], [9.037, 5.402, 17.439], [4.884, 9.236, 21.552], [8.384, 1.267, 21.362], [4.885, 7.77, 22.948], [1.376, 1.382, 13.062], [1.435, 1.068, 19.096], [1.381, 2.516, 22.948], [2.791, 8.935, 16.915], [6.628, 3.665, 23.371], [0.407, 4.05, 17.295], [6.869, 9.118, 17.806], [8.311, 6.29, 19.176], [8.386, 7.77, 22.949], [0.27, 8.116, 18.438], [6.632, 5.104, 21.847], [3.132, 5.105, 21.854], [4.915, 0.638, 19.154], [7.402, 4.914, 15.224], [1.384, 7.772, 22.953], [10.132, 1.225, 23.319], [2.651, 2.925, 13.331], [3.726, 1.919, 17.954], [6.815, -0.063, 19.725], [10.134, 5.108, 21.855], [8.387, 6.516, 21.366], [3.194, 4.82, 12.962], [6.623, 8.914, 15.78], [5.003, 9.096, 18.427], [8.384, 3.99, 21.561], [8.388, 9.239, 21.556], [0.202, 2.596, 18.616], [3.134, 6.477, 23.325], [2.821, 7.858, 18.665], [3.13, 1.223, 23.309], [1.383, 3.991, 21.566], [6.637, 6.474, 23.319], [6.065, 0.36, 15.3], [6.384, 0.66, 17.385], [4.879, 3.987, 21.556], [8.382, 2.518, 22.948], [10.131, 3.667, 23.381], [2.907, 5.451, 15.928], [2.073, 3.577, 16.352], [1.38, 6.519, 21.371], [0.722, 1.524, 14.93], [3.053, 0.083, 19.758], [4.049, 10.19, 16.025], [7.973, 1.676, 19.018], [0.454, 1.269, 11.133], [2.911, 1.554, 15.706], [6.93, 3.532, 12.629], [3.78, 7.303, 16.135], [8.963, 10.061, 17.474], [9.57, 3.206, 9.942], [1.747, 8.351, 13.353], [2.612, 0.012, 13.557], [5.919, 6.658, 15.53], [10.431, 9.985, 13.277], [8.146, 5.678, 11.614], [3.154, 4.641, 10.88], [4.769, 6.63, 19.018], [10.132, 10.316, 15.477], [9.961, 9.6, 11.198], [8.374, 2.843, 14.009]]}, "notes_on_the_results": {"known_limit": "Where our DFT code holds a lanthanide's 4f shell in the core, it uses pslibrary's PAW files with an added f projector. That projector was set by agreement with VASP, so a repeat in VASP isn't wholly independent. "}, "run_times": ["melt and quench of 2 cells with the learned potential PET-MAD, 64 runs (164 atoms): 3,714 to 6,602 s each on 4 vCPUs (AMD EPYC).", "r²SCAN relaxation in our DFT code, 128 runs (164 atoms): 125 to 1,239 s each on 16 vCPUs (AMD EPYC, Intel Xeon).", "HSE06 single point in our DFT code, 4 runs (164 atoms): 522 to 854 s each on 16 vCPUs (AMD EPYC, Intel Xeon)."]}